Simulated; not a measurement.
{"formula": "RbLa2CuSe4", "space_group": "Cmcm", "property": "electric field gradients and quadrupole couplings", "method": {"name": "r²SCAN+rVV10", "program": "dft", "known_error": "In our tests on 74 crystals, 83 quadrupole couplings of various elements lay typically 10% from the measured ones, and within 25% four times in five, though small ones can be far off."}, "notes": ["The gradients are for atoms at rest. Vzz is the tensor's principal value of largest size. A coupling is the size of eQVzz/h, for the isotope's tabulated quadrupole moment Q (Stone, IAEA, INDC(NDS)-0833, 2021). A site's number counts its element's sites in the structure's order.", "The remaining notes are on the crystal's structure and ground state.", "r²SCAN+rVV10 puts Cu's and Ag's filled d levels too high, so such a compound's gap is typically 0.6 to 1.1 eV too narrow, and can close."], "values": {"sites": {"Rb": {"Vzz_1e21_V_per_m2": -1.28, "asymmetry": 0.7, "isotope": "87Rb", "quadrupole_coupling_size_MHz": 4.12, "highest_NQR_line_MHz": 2.22}, "La": {"Vzz_1e21_V_per_m2": 1.16, "asymmetry": 0.04, "isotope": "139La", "quadrupole_coupling_size_MHz": 5.8, "highest_NQR_line_MHz": 1.24}, "Cu": {"Vzz_1e21_V_per_m2": -1.81, "asymmetry": 0.79, "Vzz_axis": "along a", "isotope": "63Cu", "quadrupole_coupling_size_MHz": 9.61, "highest_NQR_line_MHz": 5.28}, "Se1": {"Vzz_1e21_V_per_m2": 1.36, "asymmetry": 0.45}, "Se2": {"Vzz_1e21_V_per_m2": 13.3, "asymmetry": 0.65}, "Se3": {"Vzz_1e21_V_per_m2": 7.96, "asymmetry": 0.36}}}, "structure": {"cell": {"a": 4.286, "b": 14.755, "c": 14.682}, "sites": [["Rb", "4c", 0, 0.1062, 0.25], ["La", "8f", 0, 0.3651, 0.0615], ["Cu", "4c", 0, 0.8376, 0.25], ["Se", "4a", 0, 0, 0], ["Se", "4c", 0, 0.4277, 0.25], ["Se", "8f", 0, 0.2631, 0.6163]], "relaxed_in": "r²SCAN+rVV10", "starting_structure": "a calculated one, made by putting other elements into a structure from the Materials Project or the Crystallography Open Database and relaxing it with the learned potential PET-OMat"}, "ground_state": {"method": "r²SCAN+rVV10", "program": "dft", "energy_above_hull_meV_per_atom": 0, "magnetic_order": "none"}, "notes_on_the_results": {"notes": ["By Löwdin's projections, Cu's d orbitals hold 9.80 electrons, and dxy + dx²−y² − (dxz + dyz)/2 − dz² is −0.02, with z along the axis of Vzz. These counts move charge from anions to cations, so they compare only between sites with like neighbours, and to about 0.03 electron. A positive imbalance makes Vzz more positive, but uneven p orbitals, which aren't counted, often outweigh it."]}, "run_times": {"this_property": ["r²SCAN+rVV10 single point with electric field gradients (16 atoms, 80 k-points): 57 s on 4 vCPUs (Intel Xeon).", "r²SCAN+rVV10 single point (16 atoms, 80 k-points): 55 s on 4 vCPUs (Intel Xeon).", "Together these used 7.5 vCPU-minutes."]}}